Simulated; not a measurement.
{"formula": "LiZnGaF6", "space_group": "P4_2nm", "property": "band gap", "method": {"name": "HSE06, without phonons or spin–orbit coupling, but for the values that name the coupling", "program": "dft"}, "notes": ["HSE06's band edges were sought on its k-mesh, at points where the ground state's bands lie at or near their edges, and where its own levels pointed to a narrower gap. So a place that symmetry doesn't fix is usually taken from those bands, and is only rough.", "Coordinates of k are in the reciprocal axes of the conventional cell."], "values": {"band_gap_eV": 7.48, "gap_type": "indirect", "valence_top_at": "near k = (0.46, 0, 0)", "conduction_bottom_at": "Γ", "least_direct_gap_eV": 7.7, "least_direct_gap_at": "Γ", "band_gap_with_spin_orbit_eV": 7.47}, "structure": {"cell": {"a": 4.624, "c": 9.029}, "sites": [["Li", "2a", 0, 0, 0], ["Zn", "2a", 0, 0, 0.33], ["Ga", "2a", 0, 0, 0.6658], ["F", "4c", 0.1923, 0.1923, 0.8229], ["F", "4c", 0.193, 0.193, 0.5086], ["F", "4c", 0.2096, 0.2096, 0.1653]], "relaxed_in": "r²SCAN", "starting_structure": "a guess, made by putting other elements into another crystal's structure, and relaxing or resizing it with learned potentials"}, "ground_state": {"method": "r²SCAN", "program": "dft", "energy_above_hull_meV_per_atom": 0, "band_gap_eV": 5.7, "magnetic_order": "none"}, "notes_on_the_results": {"notes": ["The gap with spin–orbit coupling is HSE06's, less the 0.01 eV that the coupling takes from the gap in r²SCAN on this structure."], "on_the_method": {"known_error": "In our tests on 19 halides to which it gave over 6 eV, HSE06 was 2 eV narrower than the measured gap on average."}}, "run_times": {"this_property": ["HSE06 single point with band energies (18 atoms, 32 k-points, bands at 2 k-points): 12 s on 16 vCPUs (AMD EPYC).", "r²SCAN+SOC single point with band energies (18 atoms, 75 k-points, with a search for the band edges over many further k-points): 51 s on 16 vCPUs (Intel Xeon).", "Together these used 17 vCPU-minutes.", "Of these, the runs added for a study of the band edges with spin–orbit coupling (methods run: r²SCAN+SOC) used 14 vCPU-minutes.", "A calculation may also rest on runs that weren't added for it."]}}